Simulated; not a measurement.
{"formula": "SrYAgTe3", "space_group": "Pnma", "property": "phonon spectrum", "method": {"name": "harmonic phonons by finite displacements in r²SCAN+rVV10", "program": "The DFT code for the forces and phonopy 4.13 for the interpolation, with our own scripts for the force constants and sums", "known_error": "In our tests of r²SCAN on insulators without moments, the highest optical frequency at Γ, without any longitudinal shift, was typically 1.3% from the measured one (91 crystals) and the entropy at 298 K 1.2% (62), with nine in ten within about 6 and 4%, but one soft polar mode was 30% too low."}, "notes": ["The force constants are from frozen waves at 8 distinct wavevectors, on a superlattice that is at least 8 Å across.", "The LO–TO splitting is from Born charges and ε∞ found by perturbation theory with r²SCAN.", "The optical frequencies at Γ are without the shift of the longitudinal modes.", "On a superlattice under 10 Å across the displacements may be off by 5% or more, since it has few of the long waves on which they rest.", "The sums over the modes are given whether or not the crystal survives to each temperature, and leave out anharmonicity and thermal expansion.", "An instability between the calculated wavevectors could be missed, as could a weak one to a uniform strain.", "The Debye temperature is that of a Debye spectrum with the same mean frequency, and can lie far from the usual one, which rests on the sound waves.", "The dispersion's lines are in the reciprocal axes of the conventional cell, and run from Γ up to the wave that doubles the primitive cell. A point with * is interpolated, which is least sure for the lowest branches, and can make a real mode imaginary. At ζ = 0 the longitudinal modes have their shift for that direction. On a superlattice under 10 Å across, a low mode with * can be off by half or more, as one was in our test of HfVGe.", "Wavevectors q are in the reciprocal axes of the conventional cell.", "The values leave out spin–orbit coupling.", "The remaining notes are on the crystal's structure and ground state.", "r²SCAN+rVV10 puts Cu's and Ag's filled d levels too high, so such a compound's gap is typically 0.6 to 1.1 eV too narrow, and can close.", "With spin–orbit coupling a gap in r²SCAN+rVV10 is usually too narrow, so it needn't be nearer the real one than the gap without."], "caution": "The crystal's structure or ground state is in some doubt; see the notes after the results.", "values": {"has_imaginary_modes": false, "highest_frequency_cm-1": 195, "optical_frequencies_at_gamma_cm-1": [11, 36, 36, 39, 39, 40, 47, 48, 48, 51, 54, 56, 58, 58, 60, 62, 64, 67, 75, 78, 81, 82, 83, 85, 86, 88, 90, 91, 93, 95, 96, 99, 101, 102, 106, 106, 108, 109, 109, 112, 112, 113, 115, 119, 120, 120, 121, 121, 123, 125, 126, 127, 129, 133, 134, 134, 135, 136, 137, 139, 152, 152, 158, 161, 163, 171, 180, 181, 193], "highest_longitudinal_frequency_at_gamma_cm-1": 195, "frequencies_at_zone_boundary_cm-1": {"q = (1/2, 0, 0)": [8, 8, 24, 24, 31, 31, 38, 38, 43, 43, 44, 44, 54, 54, 55, 55, 59, 59, 63, 63, 72, 72, 82, 82, 82, 82, 84, 84, 87, 87, 88, 88, 98, 98, 103, 103, 109, 109, 109, 109, 109, 109, 112, 112, 116, 116, 117, 117, 121, 121, 123, 123, 124, 124, 130, 130, 132, 132, 135, 135, 136, 136, 149, 149, 155, 155, 162, 162, 176, 176, 194, 194], "q = (0, 0, 1/2)": [18, 18, 27, 27, 36, 36, 39, 39, 44, 44, 45, 45, 52, 52, 56, 56, 59, 59, 62, 62, 72, 72, 76, 76, 79, 79, 82, 82, 86, 86, 92, 92, 98, 98, 102, 102, 106, 106, 107, 107, 112, 112, 116, 116, 116, 116, 118, 118, 120, 120, 123, 123, 124, 124, 127, 127, 133, 133, 136, 136, 136, 136, 144, 144, 165, 165, 171, 171, 179, 179, 184, 184], "q = (1/2, 0, 1/2)": [26, 26, 27, 27, 32, 32, 37, 37, 37, 37, 51, 51, 52, 52, 55, 55, 58, 58, 62, 62, 71, 71, 79, 79, 83, 83, 84, 84, 85, 85, 87, 87, 98, 98, 103, 103, 104, 104, 109, 109, 112, 112, 113, 113, 116, 116, 119, 119, 120, 120, 123, 123, 125, 125, 127, 127, 135, 135, 135, 135, 137, 137, 143, 143, 165, 165, 167, 167, 178, 178, 187, 187], "q = (0, 1/2, 0)": [46, 46, 49, 49, 55, 55, 55, 55, 59, 59, 59, 59, 65, 65, 65, 65, 67, 67, 70, 70, 72, 72, 78, 78, 84, 84, 90, 90, 90, 90, 91, 91, 97, 97, 99, 99, 110, 110, 110, 110, 113, 113, 117, 117, 122, 122, 124, 124, 125, 125, 127, 127, 130, 130, 131, 131, 139, 139, 140, 140, 144, 144, 147, 147, 156, 156, 156, 156, 168, 168, 174, 174], "q = (0, 1/2, 1/2)": [46, 46, 48, 48, 55, 55, 55, 55, 57, 57, 58, 58, 67, 67, 67, 67, 69, 69, 71, 71, 72, 72, 78, 78, 80, 80, 88, 88, 89, 89, 92, 92, 99, 99, 100, 100, 107, 107, 110, 110, 114, 114, 115, 115, 122, 122, 123, 123, 124, 124, 126, 126, 130, 130, 131, 131, 140, 140, 141, 141, 144, 144, 145, 145, 153, 153, 155, 155, 169, 169, 177, 177], "q = (1/2, 1/2, 0)": [48, 48, 48, 48, 55, 55, 55, 55, 59, 59, 59, 59, 66, 66, 66, 66, 67, 67, 67, 67, 76, 76, 76, 76, 85, 85, 85, 85, 90, 90, 90, 90, 100, 100, 100, 100, 110, 110, 110, 110, 114, 114, 114, 114, 124, 124, 124, 124, 126, 126, 126, 126, 130, 130, 130, 130, 140, 140, 140, 140, 146, 146, 146, 146, 156, 156, 156, 156, 171, 171, 171, 171], "q = (1/2, 1/2, 1/2)": [48, 48, 48, 48, 55, 55, 55, 55, 57, 57, 57, 57, 67, 67, 67, 67, 69, 69, 69, 69, 76, 76, 76, 76, 84, 84, 84, 84, 89, 89, 89, 89, 99, 99, 99, 99, 110, 110, 110, 110, 114, 114, 114, 114, 123, 123, 123, 123, 126, 126, 126, 126, 130, 130, 130, 130, 140, 140, 140, 140, 145, 145, 145, 145, 154, 154, 154, 154, 173, 173, 173, 173]}, "dispersion_cm-1": {"(ζ, 0, 0)": {"ζ = 0": [0, 0, 0, 12, 36, 36, 39, 40, 40, 47, 48, 48, 51, 54, 56, 58, 59, 60, 62, 64, 67, 75, 78, 81, 82, 83, 85, 86, 88, 91, 91, 93, 95, 96, 99, 101, 102, 106, 106, 109, 109, 112, 112, 113, 115, 119, 119, 120, 121, 121, 121, 125, 126, 127, 127, 129, 133, 134, 134, 135, 136, 137, 145, 152, 152, 158, 161, 163, 171, 180, 193, 194], "ζ = 1/4*": [5, 11, 13, 17, 33, 35, 39, 39, 40, 45, 45, 51, 52, 53, 56, 57, 59, 59, 62, 65, 66, 77, 77, 81, 83, 83, 85, 85, 86, 87, 88, 93, 97, 99, 100, 103, 104, 106, 107, 109, 111, 111, 112, 112, 115, 117, 119, 119, 121, 121, 122, 124, 124, 126, 128, 131, 134, 134, 134, 134, 136, 136, 147, 151, 153, 157, 162, 163, 172, 179, 194, 194], "ζ = 1/2": [8, 8, 24, 24, 31, 31, 38, 38, 43, 43, 44, 44, 54, 54, 55, 55, 59, 59, 63, 63, 72, 72, 82, 82, 82, 82, 84, 84, 87, 87, 88, 88, 98, 98, 103, 103, 109, 109, 109, 109, 109, 109, 112, 112, 116, 116, 117, 117, 121, 121, 123, 123, 124, 124, 130, 130, 132, 132, 135, 135, 136, 136, 149, 149, 155, 155, 162, 162, 176, 176, 194, 194]}, "(0, ζ, 0)": {"ζ = 0": [0, 0, 0, 11, 36, 36, 39, 39, 40, 47, 48, 48, 51, 54, 56, 58, 59, 60, 62, 64, 67, 75, 78, 81, 82, 83, 85, 86, 88, 91, 91, 93, 95, 96, 100, 101, 102, 106, 106, 108, 109, 110, 112, 112, 113, 115, 119, 120, 120, 121, 121, 123, 125, 126, 127, 129, 133, 134, 134, 135, 137, 139, 152, 152, 158, 161, 163, 171, 180, 181, 182, 193], "ζ = 1/4*": [33, 34, 37, 39, 45, 46, 51, 52, 54, 54, 57, 59, 60, 61, 62, 64, 64, 68, 70, 71, 72, 73, 74, 74, 80, 83, 85, 86, 88, 92, 97, 97, 97, 100, 101, 104, 106, 108, 108, 110, 110, 113, 113, 115, 117, 119, 119, 120, 121, 122, 122, 122, 127, 131, 131, 132, 133, 133, 135, 140, 147, 147, 152, 153, 154, 159, 159, 161, 167, 169, 174, 180], "ζ = 1/2": [46, 46, 49, 49, 55, 55, 55, 55, 59, 59, 59, 59, 65, 65, 65, 65, 67, 67, 70, 70, 72, 72, 78, 78, 84, 84, 90, 90, 90, 90, 91, 91, 97, 97, 99, 99, 110, 110, 110, 110, 113, 113, 117, 117, 122, 122, 124, 124, 125, 125, 127, 127, 130, 130, 131, 131, 139, 139, 140, 140, 144, 144, 147, 147, 156, 156, 156, 156, 168, 168, 174, 174]}, "(0, 0, ζ)": {"ζ = 0": [0, 0, 0, 11, 36, 36, 39, 39, 40, 47, 48, 48, 51, 54, 56, 58, 59, 60, 62, 64, 67, 75, 80, 81, 82, 83, 85, 86, 88, 91, 91, 93, 95, 96, 99, 101, 102, 106, 108, 109, 109, 112, 112, 113, 115, 115, 119, 120, 120, 121, 121, 123, 125, 126, 127, 129, 133, 134, 135, 136, 137, 137, 139, 152, 158, 161, 163, 171, 180, 181, 181, 195], "ζ = 1/4*": [7, 14, 22, 25, 30, 35, 36, 41, 43, 44, 47, 50, 51, 53, 56, 58, 59, 60, 62, 63, 71, 75, 77, 78, 81, 81, 81, 85, 86, 89, 91, 93, 97, 97, 99, 104, 105, 106, 106, 108, 111, 112, 114, 114, 114, 116, 119, 119, 120, 121, 122, 123, 125, 125, 126, 131, 132, 133, 134, 136, 137, 138, 140, 148, 162, 162, 167, 171, 178, 181, 182, 191], "ζ = 1/2": [18, 18, 27, 27, 36, 36, 39, 39, 44, 44, 45, 45, 52, 52, 56, 56, 59, 59, 62, 62, 72, 72, 76, 76, 79, 79, 82, 82, 86, 86, 92, 92, 98, 98, 102, 102, 106, 106, 107, 107, 112, 112, 116, 116, 116, 116, 118, 118, 120, 120, 123, 123, 124, 124, 127, 127, 133, 133, 136, 136, 136, 136, 144, 144, 165, 165, 171, 171, 179, 179, 184, 184]}}, "density_of_states": {"bin_width_cm-1": 10, "percent_of_modes": [0, 0, 1, 3, 6, 8, 9, 6, 8, 5, 8, 11, 11, 7, 5, 4, 4, 3, 1, 0]}, "mean_frequency_cm-1": 101, "mean_frequency_by_element_cm-1": {"Ag": 80, "Sr": 97, "Y": 131, "Te": 100}, "debye_temperature_of_the_mean_frequency_K": 194, "widest_gap_cm-1": 0, "zero_point_energy_meV_per_atom": 18.8, "vibrational_free_energy_meV_per_atom": {"50 K": 17, "100 K": 10, "200 K": -20, "298 K": -61, "600 K": -233, "1000 K": -521}, "vibrational_entropy_J_per_K_mol_atoms": {"50 K": 8.2, "100 K": 20.2, "200 K": 35.7, "298 K": 45.4, "600 K": 62.6, "1000 K": 75.3}, "isochoric_heat_capacity_J_per_K_mol_atoms": {"50 K": 13.3, "100 K": 20.7, "200 K": 23.7, "298 K": 24.4, "600 K": 24.8, "1000 K": 24.9}, "isochoric_specific_heat_at_298_K_J_per_g_K": 0.219, "mean_on_site_force_constant_N_per_m": {"Ag": 47, "Sr": 54, "Y": 101, "Te": 84}, "rms_displacement_along_one_axis_at_298_K_Å": {"Ag": 0.14, "Sr": 0.123, "Y": 0.104, "Te": 0.108}, "rms_displacement_along_one_axis_at_0_K_Å": {"Ag": 0.049, "Sr": 0.048, "Y": 0.042, "Te": 0.04}, "rms_displacement_by_axis_at_298_K_Å": {"Ag": {"a": 0.144, "b": 0.134, "c": 0.141}, "Sr": {"a": 0.116, "b": 0.1, "c": 0.15}, "Y": {"a": 0.107, "b": 0.096, "c": 0.109}, "Te": {"a": 0.108, "b": 0.1, "c": 0.115}}}, "structure": {"cell": {"a": 14.621, "b": 4.392, "c": 11.608}, "sites": [["Ag", "4c", 0.0061, 0.25, 0.0845], ["Sr", "4c", 0.2776, 0.25, 0.548], ["Y", "4c", 0.4866, 0.25, 0.8286], ["Te", "4c", 0.117, 0.25, 0.8758], ["Te", "4c", 0.1478, 0.25, 0.252], ["Te", "4c", 0.3914, 0.25, 0.0651]], "relaxed_in": "r²SCAN+rVV10", "starting_structure": "a calculated one from the Open Quantum Materials Database"}, "ground_state": {"method": "r²SCAN+rVV10", "program": "dft", "energy_above_hull_meV_per_atom": 0, "magnetic_order": "none"}, "notes_on_the_results": {"notes": ["The zone's boundary is listed only where a wave doubles the cell. The softest mode there has 57% of its kinetic energy on Te, 16% on Ag, 14% on Y and 13% on Sr, and moves the atoms mostly along c.", "The spectrum has no gap wider than 6 cm⁻¹.", "The remaining notes are on the crystal's structure and ground state.", "The ground state's band edges weren't searched for again with spin–orbit coupling, so its gap with that may be too wide."]}, "run_times": {"this_property": ["r²SCAN+rVV10 single point, 98 runs: from 39 s (24 atoms, 48 k-points) to 3.4 min (48 atoms, 24 k-points) on 16 vCPUs, summing to 2.9 h.", "r²SCAN DFPT permittivity and Born charges with their ground state (24 atoms, 40 k-points, further k-points of its own for the field's response): 8.5 min on 16 vCPUs (Intel Xeon).", "phonopy, phonon spectrum and thermal properties from given force constants (24 atoms): 3 s on 4 vCPUs (AMD EPYC).", "phonopy, phonon density of states from given force constants (24 atoms): 2 s on 4 vCPUs (AMD EPYC).", "phonopy, phonon dispersion from given force constants (24 atoms): 1 s on 4 vCPUs (AMD EPYC).", "Together these used 49 vCPU-hours."]}}